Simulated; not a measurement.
{"formula": "LaPd2Ga3", "space_group": "P6/mmm", "property": "surface energy and work function", "of": {"face": "(1 0 -1 0)", "terminations": ["LaGa, with Pd at 1.57 Å beneath it as cut", "Pd, with 2 Ga at 0.79 Å beneath it as cut"]}, "method": {"name": "r²SCAN on a slab", "program": "dft", "known_error": "In our r²SCAN tests, work functions were 0.2 eV too low on average and up to 0.7 (37 faces of 16 crystals), and five elements' mean surface energies within 21% of measurement; compounds' are untested."}, "notes": ["The surface stress is rough: in our test on one face of a metal, it went from 0.8 to 1.9 N/m with the mesh and the thickness.", "The slab's two sides differ, so its energy and stress are their means, and any pair of numbers is in the order of the terminations.", "The slab is bare and stoichiometric. A learned potential (PET-OMat) chose its cut and starting positions, from which r²SCAN relaxed it, with its middle held. A reconstruction may have been missed, and no other thickness was tried."], "values": {"mean_surface_energy_J_per_m2": 1.1, "work_function_eV": [3.21, 4.46], "mean_tensile_surface_stress_averaged_over_directions_N_per_m": 1.2, "outer_atoms_move_out_from_slab_middle_A": [{"Ga": -0.01, "La": -0.12}, {"Pd": -0.36}]}, "structure": {"cell": {"a": 5.434, "c": 4.301}, "sites": [["La", "1a", 0, 0, 0], ["Pd", "2c", "1/3", "2/3", 0], ["Ga", "3g", 0.5, 0, 0.5]], "relaxed_in": "r²SCAN", "starting_structure": "a measured one from the Crystallography Open Database", "slab": {"atoms": 18, "thickness_A": 14.1, "surface_cell": {"a": 4.3, "b": 5.43, "gamma": 90.0}}}, "ground_state": {"method": "r²SCAN", "program": "dft", "energy_above_hull_meV_per_atom": 20, "magnetic_order": "none"}, "notes_on_the_results": {"notes": ["The cut breaks 17.1 La–Ga (3.47 Å), 12.8 La–Pd (3.14 Å), 8.6 Ga–Ga (2.72 Å), 8.6 Pd–Ga (2.66 Å) and 4.3 Pd–Pd (3.14 Å) bonds per nm², for the two new faces together."]}, "run_times": {"this_property": ["The learned potential PET-OMat, first guess at the structure, which DFT may not use (6 atoms): 9 s on 4 vCPUs (AMD EPYC).", "The learned potential PET-OMat, screening and relaxations of candidate slabs, 3 runs (at most 112 atoms): from 31 s (1 face) to 2.2 min (12 faces) on 16 vCPUs (Intel Xeon), summing to 3.4 min.", "r²SCAN relaxation in a fixed cell, 6 runs (cell with vacuum): from 24 s (24 atoms, 49 k-points, 5 steps) to 4.7 min (60 atoms, 24 k-points, 5 steps) on 16 vCPUs (AMD EPYC), summing to 13 min.", "r²SCAN single point, 8 runs: from 19 s (24 atoms, 100 k-points, cell with vacuum) to 6.5 min (60 atoms, 48 k-points, cell with vacuum) on 16 vCPUs (AMD EPYC), summing to 16 min.", "r²SCAN single point, 3 runs (6 atoms): from 19 s (1,600 k-points) to 55 s (2,100 k-points) on 4 vCPUs (AMD EPYC), summing to 2.1 min.", "Together these used 8.8 vCPU-hours.", "These runs were for 6 cuts of its faces together."]}}